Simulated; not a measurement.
{"formula": "Cs2Se", "space_group": "Fdd2", "property": "orbital make-up of the electronic states", "method": {"name": "r²SCAN+rVV10, with Löwdin's projections of the states", "program": "our DFT code", "known_error": "In our tests on 61 crystals, our DFT code and VASP agreed within 0.05 eV on a centre and 1 point on a share nine times in ten, but another choice of orbitals often changes a share by 10 to 60% of itself, and typically moves a centre by 0.1 eV, or by 0.3 for an early metal's d and 0.7 for a metal's p."}, "notes": ["Our DFT code projects the states on free atoms' orbitals, made orthogonal by Löwdin's method, and our own script averages over energy, so counts and shares are approximate.", "A shell's centre is the mean energy of the middle 80% of its filled states, over all its element's atoms, and its marks are the means around their 10% and 90% points. Its count includes its share of the bonds, so a formally empty shell has one too.", "Energies are from the valence-band top, and states are counted down to −17 eV. A shell may have gaps between its marks, so its centre is a mean and needn't be a level. Weight in a distant band can pull a mark far out, and the centre too.", "The shares of the highest filled and the lowest empty state are means over any states that are degenerate with them. Those within 0.3 eV can differ, since a flatter band nearby can outweigh that state.", "The empty d shell of Cs isn't projected on, so the other atoms' shares take in part of that weight.", "These states are calculated without spin–orbit coupling, which would split Cs 5p and Se 4p.", "The remaining notes are on the crystal's structure and ground state.", "A real form can lie above another if it is made at high pressure or temperature. DFT can also misrank two forms, as r²SCAN puts rutile above anatase, and hcp Co above bcc.", "The gap in r²SCAN+rVV10 is typically 20 to 30% too narrow, by our tests."], "caution": "Some of these results are doubtful; see the notes after them.", "structure": {"cell": {"a": 10.823, "b": 18.83, "c": 5.422}, "sites": [["Cs", "16b", 0.0689, 0.1847, 0], ["Se", "8a", 0, 0, 0.2374]], "relaxed_in": "r²SCAN+rVV10", "starting_structure": "a calculated one from the Materials Project"}, "values": {"filled_shells": {"Cs 5p": {"electrons_per_atom": 6.0, "centre_eV": -8.57, "lower_mark_eV": -9.2, "upper_mark_eV": -8.1}, "Se 4p": {"electrons_per_atom": 5.4, "centre_eV": -0.27, "lower_mark_eV": -0.6, "upper_mark_eV": -0.1}}, "shares_within_0.3_eV_of_the_valence_band_top_percent": {"Se 4p": 92, "the rest": 8}, "shares_within_0.3_eV_of_the_conduction_band_bottom_percent": {"Se 4p": 3, "the rest": 97}, "shares_of_the_highest_filled_state_percent": {"Se 4p": 94, "the rest": 6}, "shares_of_the_lowest_empty_state_percent": {"the rest": 100}}, "ground_state": {"method": "r²SCAN+rVV10", "program": "our DFT code", "energy_above_hull_meV_per_atom": 78, "magnetic_order": "none"}, "notes_on_the_results": {"notes": ["The highest energy at which Cs 5p holds most of the states is −7.97 eV, and the next band begins 7.30 eV above that.", "The rest of the states lies in shells that aren't named, such as most elements' outer s, or in no orbital, as between the atoms. At the conduction-band bottom it is so large that the named shells are a poor description. Most metals' empty p shells aren't projected on, so their neighbours' counts and shares take in part of that weight.", "The remaining notes are on the crystal's structure and ground state.", "The crystal lies 78 meV per atom above another structure of this formula, one from the Materials Project in space group Pnma."]}, "run_times": {"this_property": ["Our DFT code, r²SCAN+rVV10 single point with density of states (6 atoms, 6×6×6 k-mesh, 12×12×12 k-mesh for the density of states): 38 s on 16 vCPUs (AMD EPYC)."]}}